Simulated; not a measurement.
{"capacitor": "A film of wurtzite GaN (0001), 8 cation planes thick, at the polar bulk's lattice, between Ta-ended TaC(111) electrodes", "model": "It's a periodic stack at 0 K, which starts as one domain with abrupt, coherent interfaces, though the search may move their outermost anions. One slab of the electrode joins the film's top to the next image's bottom, which shorts the capacitor. The cell's area is 8.8 Å², each plane has 1 of the film's cations, and the electrodes are strained onto it. Unless a change is named, the film starts stoichiometric, in whole bilayers. Polarisation is counted from the flat, layered form's, so it points to the metal-polar face.", "method": "Plane-wave PAW DFT in VASP 6.6.1 at 520 eV, with 16 irreducible k-points, Gaussian smearing of 0.15 eV and no spin. For each face the learned potential PET-MAD proposed structures, from a basin-hopping search of the registry and the outermost atoms' places, at one orientation of the electrode. Where it found several low ones, they were ranked by three DFT steps each, in a film of 6 cation planes whose middle was held as in the bulk. The whole stack's atoms and its third cell vector were then relaxed in r²SCAN+rVV10, with PET-MAD proposing the steps. Every other method is a single point on that structure. A barrier is the distance from the Fermi level to the film's band edge, extrapolated to its outermost cations along the straight line of the electrostatic potential at its middle's atoms, whose slope is the field. In a polar (001) fluorite that line is fitted with a tail from each face, which falls to 31% a plane, so its field is the one that the middle would have without the faces' distortions. r²SCAN+rVV10's edges are those of a crystal that repeats the film's middle, on a Γ-centred mesh and without spin–orbit coupling. Each other method's edges are those, moved by its difference from r²SCAN+rVV10 in the bulk. r²SCAN+rVV10, PBEsol, LDA and RPBE, whose gaps are too small, are each self-consistent in the whole stack. The values with HSE06's edges keep r²SCAN+rVV10's potential and Fermi level in the stack. The polarisation is the Berry phase of the crystal that repeats the middle, and the displacement field adds the electrons' response to the film's field, by PBEsol's optical permittivity. A layer's offset is null where it lacks a fifth or more of the bulk's anions. A contact is a pair within 1.2 times the sum of its covalent radii, and isn't a bond where anions lie between two metals.", "known_errors": "These ideal interfaces miss our marks against measured ones, which are rough, oxidised and full of defects. Our 52 barriers with HSE06's edges are a mean of 0.6 eV (28%) off, counting three that we couldn't calculate as wholly wrong, and their changes between electrodes 0.47 eV (94%), with 71% of signs right. In GaN the Fermi level always came out too near the valence band, by up to 1.2 eV. In our own tests, HSE06 in the whole stack differed from its edges alone by a mean of 0.15 eV, and by up to 0.7 (25%). An electrode twice as thick moved two stacks' barriers by up to 0.07 eV (3%), and Quantum ESPRESSO matched VASP's PBEsol barriers to a mean of 0.01 eV (under 1%). The barriers' changes on switching also miss our mark. Eight are a mean of 0.7 eV (130%) from measured ones, which is worse than guessing no change. SrRuO₃'s screening length on BaTiO₃ is 2.1 and 3.4 times two measured ones. An electrode twice as thick moved two stacks' changes by 0.05 eV (14 and 10%). Faces of nearly the same energy can have very different barriers, and the search can miss a lower one. Between HfO₂, Hf₀.₅Zr₀.₅O₂ and ZrO₂ on one electrode, beyond the usual shift between those films, 30% of the barriers differed by over 0.25 eV (14% of their mean), and the worst by 2.5 eV, which can reverse the change on switching. So such a difference may come from the face that was found, and not from the film or electrode.", "numerical_checks": "The relaxation took 8 DFT points, and left a largest force of 0.026 eV/Å. A single point with spin ended with no moment over 0.05 µB. A finer k-mesh moves PBEsol's barriers by up to 0.020 eV (1.0% of its gap), and the voltage across the film from -0.380 to -0.417 V (by 10%).", "doubts": ["Some of these results are doubtful; see the notes after them."], "the_film's_bulk": {"lattice": "stress-free", "atoms_in_its_cell": 4, "that_cell's_r²SCAN+rVV10_edges_A": [3.181, 3.181, 5.181], "angles_deg": [90.0, 90.0, 120.0], "gaps_eV": {"r²SCAN+rVV10": 2.32, "PBEsol": 1.91, "LDA": 1.96, "RPBE": 2.01, "TASK": 3.0, "HSE06": 3.25}, "the_polar_phase's_r²SCAN+rVV10_polarisation_across_the_film_uC_per_cm2": 133.9, "its_PBEsol_optical_permittivity": 5.9}, "the_electrodes": {"crystal": "rock-salt TaC", "face": "Ta-ended TaC(111)", "r²SCAN+rVV10_bulk_a_b_c_A": [4.454, 4.454, 4.454], "principal_strains_to_fit_the_film_percent": [1.0, 1.0], "atomic_planes": 7, "atoms_in_its_first_plane": {"Ta": 1}}, "on_switching": {"about": "The downward state is the upward one inverted. Each polarity has its own lowest interfaces, so these include any change in their bonding or registry, which a real electrode may not follow. The effective screening length is ε₀ times the barrier's change over the displacement field's, and is negative where that bonding outweighs the imperfect screening.", "either_electrode": {"electron_barrier_with_the_polarisation_pointing_away_less_towards_it_eV": {"r²SCAN+rVV10": 0.31, "PBEsol": 0.38, "LDA": 0.4, "RPBE": 0.34, "the_methods_agree_in_sign": "yes", "PBEsol_on_a_finer_k-mesh": 0.42}, "r²SCAN+rVV10_effective_screening_length_A": 0.01}}, "polarised_upwards": {"outcome": "It stays polar, with 99% of the bulk's polarisation across its middle.", "between_the_outermost_cation_planes_A": 18.0, "barriers_at_the_bottom_and_top_eV": {"HSE06's edges on r²SCAN+rVV10's line-up": {"for_electrons": [0.87, 0.56], "for_holes": [2.39, 2.7]}, "r²SCAN+rVV10": {"for_electrons": [0.5, 0.19], "for_holes": [1.83, 2.14]}, "PBEsol": {"for_electrons": [0.33, -0.05], "for_holes": [1.59, 1.97]}, "LDA": {"for_electrons": [0.39, -0.02], "for_holes": [1.59, 1.99]}, "RPBE": {"for_electrons": [0.36, 0.02], "for_holes": [1.66, 2.0]}, "PBEsol_on_a_finer_k-mesh": {"for_electrons": [0.35, -0.06], "for_holes": [1.57, 1.99]}}, "upward_field_in_the_film_MV_per_cm": {"r²SCAN+rVV10": -1.7, "PBEsol": -2.1, "LDA": -2.2, "RPBE": -1.9}, "r²SCAN+rVV10_in_the_middle": {"upward_polarisation_of_its_structure_at_no_field_uC_per_cm2": 133.1, "upward_displacement_field_uC_per_cm2": 132.2, "strain_across_the_film_percent": -0.2}, "r²SCAN+rVV10_cation_planes_from_the_bottom": {"height_A": [0.0, 2.6, 5.18, 7.77, 10.36, 12.94, 15.55, 18.0], "cations'_offset_above_their_layer's_anions_A": [0.62, 0.63, 0.63, 0.63, 0.63, 0.63, 0.65, -1.89], "that_offset_in_the_bulk_A": [0.64, 0.64, 0.64, 0.64, 0.64, 0.64, 0.64, 0.64], "states_at_the_Fermi_level_per_eV_and_cation": [0.061, 0.0056, 0.00094, 0.00037, 0.0014, 0.0048, 0.065, 0.17], "cations'_mean_Bader_charge_e": [1.61, 1.61, 1.62, 1.62, 1.62, 1.62, 1.35, 0.27]}, "r²SCAN+rVV10_interfaces": {"bottom": {"outermost_cations_to_the_electrode's_first_plane_A": 2.72, "that_plane's_buckling_A": 0.0, "outermost_non-metals'_heights_beyond_those_cations_A": {"N": [0.62]}, "contacts_from_the_film_to_the_electrode": [{"pair": "N–Ta", "per_nm2": 11.4, "shortest_and_mean_A": [2.1, 2.1]}, {"pair": "Ga–Ta", "per_nm2": 34.2, "shortest_and_mean_A": [3.27, 3.28]}], "Bader_charge_of_the_electrode's_nearer_half_e_per_nm2": 4.68, "outermost_non-metals'_mean_Bader_charges_e": {"N": -1.64}, "search": "Of 192 structures relaxed on PET-MAD, no other was distinct and low enough to try in DFT."}, "top": {"outermost_cations_to_the_electrode's_first_plane_A": 3.0, "that_plane's_buckling_A": 0.0, "outermost_non-metals'_heights_beyond_those_cations_A": {"N": [1.89]}, "contacts_from_the_film_to_the_electrode": [{"pair": "N–Ta", "per_nm2": 34.2, "shortest_and_mean_A": [2.14, 2.14]}, {"pair": "Ga–Ta", "per_nm2": 11.4, "shortest_and_mean_A": [3.5, 3.5]}], "the_film_is_reconstructed_here": "Its outermost cations lie up to 1.8 Å from the bulk's sites.", "this_face_has_reacted": "The electrode took 1 of the film's N in each cell, against 1 of its cations in a plane.", "Bader_charge_of_the_electrode's_nearer_half_e_per_nm2": 13.8, "outermost_non-metals'_mean_Bader_charges_e": {"N": -1.62}, "search": "PET-MAD relaxed 192 structures, and DFT tried 4. In J/m² over the chosen one they had 0.00, 0.05, 0.09, 0.58 in r²SCAN+rVV10, roughly, and 0.00, 0.04, 0.21, 0.26 on PET-MAD."}}, "r²SCAN+rVV10_structure": {"formula": "Ga8N8Ta4C3", "cell_A": [[3.181, 0.0, 0.0], [-1.591, 2.755, 0.0], [1.588, -1.021, 31.285]], "atoms_x_y_z_A": "Ta 1.59 2.72 -5.18; C 1.59 0.89 -3.89; Ta 0.00 1.82 -2.72; N -0.01 1.84 -0.62; Ga 3.17 0.01 0.00; N 3.17 0.00 1.96; Ga 1.58 0.92 2.60; N 1.59 0.93 4.55; Ga -0.01 0.01 5.18; N -1.59 2.75 7.14; Ga 1.59 0.92 7.77; N 1.60 0.91 9.72; Ga -1.58 2.75 10.36; N -1.58 2.74 12.31; Ga 1.61 0.90 12.94; N 1.60 0.90 14.90; Ga -1.58 2.73 15.55; Ga 1.58 2.65 18.00; N 1.59 2.63 19.89; Ta 1.59 0.79 21.00; C -0.01 1.71 22.25; Ta 1.59 2.64 23.51; C 1.59 0.79 24.81"}}, "notes_on_the_results": {"doubts": ["In this stack, the top face reacted in the search and isn't abrupt, as the electrode took 1 of the film's N in each cell, against 1 of its cations in a plane.", "In this stack, in r²SCAN+rVV10 a band edge at a face is within 0.3 eV of the Fermi level or past it, so carriers may spill into the film and screen it more than they would with the true gap."]}, "run_times": ["r²SCAN+rVV10 relaxation of the film's bulk crystal in VASP (4 atoms): 376 s on 32 vCPUs (AMD EPYC).", "r²SCAN+rVV10, PBEsol, LDA, RPBE, TASK band edges of the film's bulk crystal in VASP (4 atoms): 32 s on 32 vCPUs (AMD EPYC).", "HSE06 band edges of the film's bulk crystal in VASP (4 atoms): 191 s on 32 vCPUs (AMD EPYC).", "r²SCAN+rVV10 Berry phases and PBEsol optical permittivity of the film's bulk crystal in VASP (4 atoms): 230 s on 32 vCPUs (AMD EPYC).", "r²SCAN+rVV10 relaxation of an electrode's bulk crystal in VASP (8 atoms): 668 s on 16 vCPUs (AMD EPYC).", "search for an interface's structure with the learned potential PET-MAD, 2 runs (15 atoms): 65 to 70 s each on 32 vCPUs (AMD EPYC, Intel Xeon).", "first relaxation of a capacitor with the learned potential PET-MAD, 5 runs (19 to 23 atoms): 10 to 16 s each on 8 vCPUs (AMD EPYC).", "r²SCAN+rVV10 relaxation of a capacitor in VASP, with steps from PET-MAD, 5 runs (19 to 23 atoms): 423 to 957 s each on 32 vCPUs (AMD EPYC).", "r²SCAN+rVV10 single point of a capacitor in VASP, with Bader charges by critic2 (23 atoms): 139 s on 32 vCPUs (AMD EPYC).", "PBEsol, LDA, RPBE single points of a capacitor in VASP (23 atoms): 136 s on 32 vCPUs (AMD EPYC).", "PBEsol single point of a capacitor in VASP (23 atoms): 109 s on 32 vCPUs (AMD EPYC).", "r²SCAN+rVV10 single point of a capacitor with spin in VASP (23 atoms): 350 s on 32 vCPUs (AMD EPYC).", "single points of a capacitor in VASP, with no result: 352 s on 32 vCPUs (AMD EPYC).", "r²SCAN+rVV10 band edges and Berry phase of a crystal that repeats the film's middle in VASP (4 atoms): 45 s on 32 vCPUs (AMD EPYC)."]}